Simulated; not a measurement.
{"formula": "YNiGa2", "space_group": "Cmcm", "property": "dilute substitutional solute", "of": {"solute": "V"}, "method": {"name": "r²SCAN supercell, relaxed in a fixed cell and corrected for its strain", "program": "dft", "known_error": "In pure non-magnetic metals, plain r²SCAN missed 22 measured heats of solution by 0.13 eV on average and up to 0.5, 32 changes of volume by 0.6 Å³ and up to 3.8, with transition metals' the worst, and 18 bindings with a vacancy by 0.07 eV and up to 0.2, and all three heats at saturation were 0.3 to 0.7 eV too high; no compound was checked."}, "notes": ["One atom of V took the place of one of Ga or Y or Ni in a supercell of 48 atoms that repeats every 10.2 Å, and the atoms were relaxed in the fixed cell. Each of three unlike sites was calculated.", "The remaining notes are on the crystal's structure and ground state.", "A real form can lie above another if it is made at high pressure or temperature. DFT can also misrank two forms, as r²SCAN puts rutile above anatase, and hcp Co above bcc."], "values": {"replaces": "Ga", "heat_of_solution_from_its_element_eV": 0.68, "chemical_potential_of_the_replaced_atom_for_that_heat_from_its_element_eV": -0.81, "heat_of_solution_at_saturation_eV": 0.8, "change_of_volume_Å3_per_solute_atom": 1.9, "solute_moment_μB": 1.8}, "structure": {"cell": {"a": 4.063, "b": 10.183, "c": 6.628}, "sites": [["Y", "4c", 0, 0.0684, 0.25], ["Ni", "4c", 0, 0.7879, 0.25], ["Ga", "8f", 0, 0.3504, 0.0551]], "relaxed_in": "r²SCAN", "starting_structure": "a measured one from the Crystallography Open Database"}, "ground_state": {"method": "r²SCAN", "program": "dft", "energy_above_hull_meV_per_atom": 14, "magnetic_order": "none"}, "notes_on_the_results": {"notes": ["Its heat of solution on Ga is 0.68 eV, counted from bcc V (space group Im-3m). That is for the growth of the host that favours the solute most, with a chemical potential, counted from the element at 0 K, of −0.81 eV for Ga, in equilibrium with solid YNiGa from the Materials Project. The heat would be 0.86 eV on Y and 1.37 eV on Ni, in the growth that favours each. So those differences needn't be site preferences. The V prefers the site of Ga to that of Y by 0.73 eV where the host is grown poorest in Ga, the site of Y to that of Ga by 0.15 eV where it is poorest in Y, and the site of Ga to that of Y by 0.47 eV where it is poorest in Ni. At saturation the heat on Ga is 0.80 eV, with chemical potentials, counted from the elements at 0 K, of −0.12 eV for V and −0.81 eV for Ga, in equilibrium with solid Y₂NiGa₃ (structure by analogy), solid V₃Ni from the Materials Project and solid YNiGa from the Materials Project. That heat depends on how stable solid Y₂NiGa₃ really is, for which only a predicted structure was used. The higher the heat at saturation, the less dissolves.", "With the V on Ga, relaxing moves the nearest atoms: 3 Ni by 0.01 Å outwards on average; 1 Ga by under 0.01 Å. The V ends 0.12 Å off the site, and as nearest neighbours has 3 Ni at 2.41 to 2.49 Å and 3 Ga at 2.64 to 2.83 Å. By the cell's stress and the host's bulk modulus, each atom of V would swell the crystal by 1.9 Å³, or 11% of a mean atom's volume. The V has a moment of 1.75 μB. A real solute's may fluctuate or be screened, which this calculation can't show, and its size and heat depend on it. The cell has a net moment of 2.07 μB, along the solute's.", "On Y the V would change the volume by −11.1 Å³, has a moment of 2.43 μB, and has 3 Ni at 2.79 to 2.95 Å and 10 Ga at 2.86 to 3.28 Å. On Ni it would change the volume by +8.4 Å³, has a moment of 2.06 μB, and has 6 Ga at 2.60 Å and 3 Y at 2.90 to 3.03 Å.", "No site between the atoms was calculated. Each cell was relaxed again after the V had been pushed 0.3 Å off its place, so that no symmetry could hold it. That gained no more than 0.02 eV. A lower form may still have been missed. Zero-point motion and the entropy of vibrations are left out.", "The remaining notes are on the crystal's structure and ground state.", "The crystal lies 14 meV per atom above another structure of this formula, one built by analogy with a form of SmNiGa₂, in space group Cmmm."]}, "run_times": {"this_property": ["Choice of a supercell: 3 s on 16 vCPUs (AMD EPYC).", "r²SCAN single point, 9 runs: from 27 s (8 atoms, 1,152 k-points) to 6.5 min (48 atoms, 192 k-points, spin-polarised) on 16 vCPUs, summing to 19 min.", "r²SCAN relaxation in a fixed cell, 12 runs (48 atoms, 3×3×3 k-mesh): from 30 s (4 steps) to 3.8 min (spin-polarised, 6 steps) on 16 vCPUs (AMD EPYC), summing to 17 min.", "Together these used 9.8 vCPU-hours.", "Its runs, timed or not, include those on the perfect crystal, but not any shared ones behind its elements' energies and its competing phases."]}}